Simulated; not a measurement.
{"formula": "Mo2Se3S", "space_group": "P3m1", "property": "point defect", "of": {"defect": "Nb on Mo's site", "site": ["Mo", "1a", 0, 0, 0]}, "method": {"name": "HSE06 supercell at one k-point, with the atoms held where r²SCAN+rVV10 left them after a search in PBEsol, and corrected for its size", "program": "VASP 6.6.1, with our DFT code for the band gap and the permittivities, and pydefect 0.10.1 for the correction", "known_error": "Only two deep acceptors' levels were checked, which were 0.06 and 0.13 eV deeper than measured."}, "notes": ["Where Nb has a partly filled d or f shell, its levels are less sure, since its structures and spins are r²SCAN's, and a hybrid too can misplace such a shell.", "Only the nearest neighbours are listed, so longer bonds may be left out."], "caution": "Some of these results are doubtful; see the notes after them.", "structure": {"cell": {"a": 3.271, "c": 12.923}, "sites": [["Mo", "1a", 0, 0, 0], ["Mo", "1b", "1/3", "2/3", 0.4902], ["Se", "1a", 0, 0, 0.361], ["Se", "1a", 0, 0, 0.6193], ["Se", "1b", "1/3", "2/3", 0.8699], ["S", "1b", "1/3", "2/3", 0.117]], "relaxed_in": "r²SCAN+rVV10", "starting_structure": "a calculated one from the Open Quantum Materials Database"}, "values": {"host_band_gap_eV": 1.22, "stable_charges": [0, -1], "transition_levels": [{"charges": "0/-1", "above_valence_band_eV": null, "below_conduction_band_eV": null}]}, "ground_state": {"method": "r²SCAN+rVV10", "program": "our DFT code", "energy_above_hull_meV_per_atom": 7, "magnetic_order": "none"}, "notes_on_the_results": {"notes": ["Charges from +1 to −1 were calculated, in a supercell of 54 atoms whose images lie 9.8 Å apart. There, at one mean-value k-point, away from Γ, VASP relaxed nine defect structures with PBEsol, and then, with r²SCAN+rVV10, the best at each charge that the defect held. A relaxation stops, often at its first step in the second functional, once it is predicted to gain under 4 meV more in the first or 8 meV in the second, and that gain is counted. One that runs out of steps may have up to 50 meV left. The size correction (after Kumagai and Oba) uses a static permittivity of 6.6 to 16.1 by axis. Of two sites it is on the one that is lowest at a charge of +1, by 0.38 eV in PBEsol. Its other charges were started only there, and on another site its levels may differ.", "VASP then ran HSE06 on two of the defect's structures and on the perfect cell, with the atoms held. Those are the states that were stable in r²SCAN or might become so, and the hybrid hasn't tested any other charge. The valence-band top is the perfect cell's highest level, moved by r²SCAN's step from its k-point to the true top, and the gap of 1.2 eV is HSE06's by our DFT code.", "A carrier is widely spread in the hybrid. In so small a cell its exchange with itself and the size correction then make its level too deep, so that isn't settled. In our tests such acceptors came out 0.15 to 0.35 eV deeper than measured.", "As the Fermi level rises through the gap, the defect's charge goes from 0 to −1. (0/−1) isn't settled, and came out 0.27 eV above the valence-band top and 0.95 eV below the conduction-band bottom. No positive state was found to be stable in the gap.", "Counting from the valence-band top, the study from r²SCAN+rVV10's energies, in the same gap, has (0/−1) shallow, about 0.085 eV from the valence-band top by a hydrogen-like model.", "At a charge of 0, with one unpaired electron and 62% of the atoms' spin on seven Mo and one Nb, it has 3 S at 2.46 Å and 3 Se at 2.58 Å, where Mo had 3 S at 2.42 Å and 3 Se at 2.53 Å. At a charge of −1, it has 3 S at 2.47 Å and 3 Se at 2.58 Å, where Mo had 3 S at 2.42 Å and 3 Se at 2.53 Å.", "At a charge of 0 a carrier has a wide orbital, which in so small a cell gains up to 0.12 eV too much by exchange with itself, so it may be bound that much less.", "The remaining notes are on the crystal's structure and ground state.", "At its size, the gap in r²SCAN+rVV10 is typically 20 to 40% too narrow, by our tests, and can be under half the real one."]}, "run_times": {"this_property": ["Our DFT code, r²SCAN single point, 2 runs (6 atoms): 4 s (98 k-points) and 7 s (432 k-points) on 4 vCPUs (AMD EPYC).", "Our DFT code, r²SCAN single point with band energies, 3 runs (6 atoms, 225 k-points): from 5 s (bands at 12 k-points) to 13 s (bands at 123 k-points) on 4 vCPUs (AMD EPYC), summing to 27 s.", "Our DFT code, HSE06 single point with band energies (6 atoms, 144 k-points, bands at 2 k-points): 42 s on 16 vCPUs (AMD EPYC).", "Our DFT code, HSE06 single point (6 atoms, 144 k-points): 31 s on 16 vCPUs (AMD EPYC).", "Our DFT code, r²SCAN DFPT Γ-point phonons, permittivity and Born charges with their ground state (6 atoms, 225 k-points, 225-point k-mesh for the density and further k-points of its own for the field's response): 28 s on 16 vCPUs (AMD EPYC).", "pydefect, finite-size charge corrections, 9 runs: 2 to 3 s each on 4 vCPUs (AMD EPYC), summing to 21 s.", "Its runs, timed or not, include those on the perfect crystal, and the semilocal search for the defect's structures."]}}